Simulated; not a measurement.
{"formula": "LaYPdAu", "space_group": "Amm2", "property": "electric field gradients and quadrupole couplings", "method": {"name": "r²SCAN", "program": "our DFT code", "known_error": "These runs use's own PAW data, which differ from the ground state's."}, "notes": ["The gradients are for atoms at rest. Vzz is the tensor's principal value of largest size. A coupling is the size of eQVzz/h, for the isotope's tabulated quadrupole moment Q (Stone, IAEA, INDC(NDS)-0833, 2021).", "Spin–orbit coupling is left out, which can move the gradients at and beside Au. In our tests it moved some heavy elements' by next to nothing, and Bi's in Bi₂Se₃ by over half."], "caution": "Some of these results are doubtful; see the notes after them.", "values": {"sites": {"La": {"Vzz_1e21_V_per_m2": -6.27, "asymmetry": 0.22, "isotope": "139La", "quadrupole_coupling_size_MHz": 31.2, "highest_NQR_line_MHz": 6.66}, "Y": {"Vzz_1e21_V_per_m2": 1.03, "asymmetry": 0.3}, "Pd": {"Vzz_1e21_V_per_m2": -10.9, "asymmetry": 0.84, "isotope": "105Pd", "quadrupole_coupling_size_MHz": 173, "highest_NQR_line_MHz": 47.0}, "Au": {"Vzz_1e21_V_per_m2": 18.6, "asymmetry": 0.11, "Vzz_axis": "along b", "isotope": "197Au", "quadrupole_coupling_size_MHz": 247, "highest_NQR_line_MHz": 124}}}, "structure": {"cell": {"a": 4.792, "b": 3.908, "c": 10.656}, "sites": [["La", "2a", 0, 0, 0], ["Y", "2b", 0.5, 0, 0.2748], ["Pd", "2a", 0, 0, 0.7267], ["Au", "2b", 0.5, 0, 0.5586]], "relaxed_in": "r²SCAN", "starting_structure": "a calculated one from the Alexandria database"}, "ground_state": {"method": "r²SCAN", "program": "our DFT code", "energy_above_hull_meV_per_atom": 23, "magnetic_order": "none"}, "notes_on_the_results": {"notes": ["By Löwdin's projections in our DFT code, Au's d orbitals hold 9.55 electrons, and dxy + dx²−y² − (dxz + dyz)/2 − dz² is −0.01, with z along the axis of Vzz. These counts move charge from anions to cations, so they compare only between sites with like neighbours, and to about 0.03 electron. A positive imbalance makes Vzz more positive, but uneven p orbitals, which aren't counted, often outweigh it.", "The gradient at Pd is what is left of large parts that cancel. In our repeats of gradients over 0.3 × 10²¹ V/m² that passed our other checks, our DFT code's and VASP's sizes differed by over a quarter at 3 of 36 sites of Pd.", "The gradient at Au is less sure than the known error says. Those of linear gold(I) were 11 to 38% too small, and those of square-planar gold(III) up to 1.9 mm/s off, most of all where the measured one is near zero.", "At La, Y and Pd, a coarser mesh of k-points may change the gradient by up to a quarter, or by 0.04 × 10²¹ V/m² where it is small.", "Where the asymmetry is near 1, Vzz's sign and axis say little."]}, "run_times": {"this_property": ["Our DFT code, r²SCAN single point with electric field gradients (4 atoms, 9,996 k-points): 50 s on 16 vCPUs (Intel Xeon).", "Our DFT code, r²SCAN single point with electric field gradients on a coarser k-mesh as a check (4 atoms, 4,320 k-points): 92 s on 4 vCPUs (Intel Xeon).", "Our DFT code, r²SCAN single point (4 atoms, 2,058 k-points): 56 s on 4 vCPUs (AMD EPYC).", "Together these used 23 vCPU-minutes."]}}